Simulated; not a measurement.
{"formula": "CuInS2", "space_group": "P-4m2", "property": "effective masses", "method": {"name": "r²SCAN without spin–orbit coupling or phonons, as the bare bands' conductivity masses, averaged over each edge's carriers at 300 K", "program": "The DFT code and BoltzTraP2 26.3.1"}, "notes": ["A carrier's mass is the harmonic mean over directions.", "The distance to the next band is the least at one k-point, among the states within 0.1 eV of the edge.", "A density-of-states mass gives the effective density of states at 300 K, and can lie under the conductivity mass where a band isn't parabolic.", "Spin–orbit coupling on its heavy atoms can change the masses markedly.", "Spin–orbit coupling splits a degenerate valence top, and can make the holes' density-of-states mass lighter.", "The remaining notes are on the crystal's structure and ground state.", "r²SCAN puts Cu's and Ag's filled d levels too high, so such a compound's gap is typically 0.6 to 1.1 eV too narrow, and can close."], "caution": "Some of these results are doubtful; see the notes after them.", "values": {"electron_mass_mₑ": 0.1, "electron_masses_by_direction_mₑ": {"in the ab plane": 0.11, "along c": 0.093}, "electron_density_of_states_mass_mₑ": 0.09, "effective_density_of_conduction_states_at_300_K_per_cm3": 6.8e+17, "conduction_bottom_at": "Γ", "distance_to_the_next_conduction_band_eV": 1.88, "hole_mass_mₑ": 0.92, "hole_masses_by_direction_mₑ": {"in the ab plane": 0.88, "along c": 1.0}, "hole_density_of_states_mass_mₑ": 2.2, "effective_density_of_valence_states_at_300_K_per_cm3": 8.2e+19, "valence_top_at": "Γ", "distance_to_the_next_valence_band_eV": 0.0}, "measured": ["Measured on CuInS2 (I-42d): electron mass 0.16 m_e.", "Measured on CuInS2 (roquesite, I-42d): hole mass 1.3 m_e (Hall effect)."], "structure": {"cell": {"a": 3.932, "c": 5.489}, "sites": [["Cu", "1a", 0, 0, 0], ["In", "1c", 0.5, 0.5, 0.5], ["S", "2g", 0, 0.5, 0.222]], "relaxed_in": "r²SCAN", "starting_structure": "a calculated one from the Open Quantum Materials Database"}, "ground_state": {"method": "r²SCAN", "program": "dft", "energy_above_hull_meV_per_atom": 0, "magnetic_order": "none"}, "notes_on_the_results": {"notes": ["Two bands meet at the valence top.", "The gap of these bands, 0.32 eV, is well under HSE06's with spin–orbit coupling, 1.09, so a light band's mass is probably too light."], "on_the_method": {"known_error": "These bands' gap is far from HSE06's, which our tests don't cover, and a light band's mass can then be off by a factor of two or more."}}, "run_times": {"this_property": ["r²SCAN single point with band energies, 7 runs (4 atoms, 256 k-points): from 3 s (bands at 1 k-point) to 9 s (bands at 320 k-points) on 4 vCPUs (AMD EPYC), summing to 50 s.", "BoltzTraP2, band interpolation and Boltzmann transport (4 atoms, 4 bands, 744 irreducible k-points): 57 s on 4 vCPUs (AMD EPYC).", "Together these used 7.1 vCPU-minutes."]}}